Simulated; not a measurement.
{"formula": "Zr2Mn4Ga3C3", "space_group": "C2/c", "property": "relaxed structure and formation energy", "method": {"name": "r²SCAN", "program": "dft", "known_error": "On magnetic metals in our tests, it missed measured formation enthalpies by 0.08 eV per atom and volumes by 2% on average. Its competing phases and elements may have used any of our builds. Put on one zero, their energies agreed within 0.13 meV per atom in nine of ten, but about one magnetic run in fifty ended in another state."}, "notes": ["A learned potential took the relaxation's first steps, and DFT finished it. No distortion of lower symmetry was looked for, except any that an order of spins or orbitals brings, so the crystal may be unstable against one.", "The hull is built from a list of measured and predicted phases of these elements, in the same method. Most of those were relaxed by a learned potential and then loosely by DFT, which in a few left the potential's cell as it was.", "In our tests the cohesive energies of 22 transition metals missed by 0.4 eV per atom on average, and a compound carries its elements' errors in proportion.", "The states at the Fermi level are averaged over about 0.1 eV.", "A label such as Mn1 counts that element's sites, in the structure's order.", "Our list of phases has no other structure of this formula, so none was compared.", "r²SCAN can give a metal moments that are too large, or that the real one lacks, and can choose the wrong order."], "structure": {"cell": {"a": 9.064, "b": 5.243, "c": 13.119, "beta": 103.17}, "sites": [["Zr", "8f", 0.0446, 0.0856, 0.8876], ["Mn", "8f", 0.1079, 0.411, 0.0773], ["Mn", "8f", 0.2238, 0.4152, 0.422], ["Ga", "4e", 0, 0.4339, 0.25], ["Ga", "8f", 0.2421, 0.1564, 0.2498], ["C", "4c", 0.25, 0.25, 0], ["C", "8f", 0.0871, 0.2548, 0.501]], "relaxed_in": "r²SCAN", "before_relaxation": {"source": "a calculated one from the Open Quantum Materials Database", "space_group": "C2/c", "cell": {"a": 8.958, "b": 5.197, "c": 12.939, "beta": 103.32}, "sites": [["Zr", "8f", 0.0454, 0.0836, 0.8847], ["Mn", "8f", 0.1059, 0.4103, 0.0737], ["Mn", "8f", 0.2296, 0.4171, 0.4266], ["Ga", "4e", 0, 0.4325, 0.25], ["Ga", "8f", 0.2417, 0.1577, 0.2493], ["C", "4c", 0.25, 0.25, 0], ["C", "8f", 0.0872, 0.2622, 0.5]]}}, "values": {"formation_energy_eV_per_atom": -0.431, "energy_above_hull_meV_per_atom": 40, "cohesive_energy_eV_per_atom": 5.07, "band_gap_eV": 0.0, "states_at_fermi_level_per_eV_per_atom": 0.34, "unenhanced_sommerfeld_coefficient_mJ_per_K2_per_mol_of_atoms": 0.8, "density_g_per_cm3": 7.08, "volume_Å3_per_atom": 12.65, "magnetic_order": "antiferromagnetic", "kind_of_order_is_decided_in_this_method": true, "net_moment_μB_per_formula_unit": 0.0, "dimensions_of_bonding": 3, "is_polar": false, "nearest_neighbours_Å": {"Mn–C": 1.97, "Zr–C": 2.27, "Ga–Ga": 2.61}, "neighbours": {"Zr": "3 C (2 at 2.27 and 1 at 2.30 Å), 8 Mn at 2.96 to 3.08 Å, 6 Ga at 3.07 to 3.24 Å and 2 Zr at 3.35 and 3.52 Å", "Mn1 and Mn2": "3 C at 1.97 to 2.02 Å, 5 Mn (2 at 2.64 to 2.66 and 3 at 3.01 to 3.05 Å), 3 Ga at 2.66 to 2.69 Å and 4 Zr at 2.96 to 3.08 Å", "Ga1 and Ga2": "4 Ga at 2.61 to 2.63 Å, 4 Mn at 2.66 to 2.69 Å and 4 Zr at 3.07 to 3.24 Å", "C1 and C2": "4 Mn at 1.97 to 2.02 Å and 2 Zr at 2.27 to 2.30 Å [CMn₄Zr₂ octahedron, angles 83 to 100°]"}, "lowest_mixture_of_other_formulas": [{"formula": "ZrC", "space_group": "Fm-3m", "share_of_atoms": 0.333, "formation_energy_eV_per_atom": -1.003, "structure_is_from": "the Materials Project"}, {"formula": "MnGa", "space_group": "P4/mmm", "share_of_atoms": 0.333, "formation_energy_eV_per_atom": -0.236, "structure_is_from": "the Materials Project"}, {"formula": "Mn2GaC", "space_group": "P6_3/mmc", "share_of_atoms": 0.333, "formation_energy_eV_per_atom": -0.173, "structure_is_by_analogy": true}], "energy_above_that_mixture_meV_per_atom": 40}, "notes_on_the_results": {"notes": ["Through its 3 C, Zr shares edges with 1 Zr and 2 Mn, and corners with 1 Zr (Zr–C–Zr 180°) and 8 Mn. Through its 3 C, each Mn shares edges with 1 Zr and 2 Mn, and corners with 4 Zr and 5 Mn (Mn–C–Mn 97 to 180°). That count leaves out Ga.", "The formation energy is relative to ω-Zr (lower in r²SCAN than its usual form), antiferromagnetic δ-Mn (lower in r²SCAN than its usual form), α-Ga and graphite.", "Against the structure on which the magnetic orders were first compared, the lowest one's relaxation shifts atoms by up to 0.05 Å."]}, "run_times": {"relaxation_and_ground_state": ["The learned potential PET-OMat, first guess at the structure, which DFT may not use (24 atoms): 10 s on 4 vCPUs (Intel Xeon).", "r²SCAN single point (24 atoms, 36 k-points, spin-polarised): 31 s on 4 vCPUs (AMD EPYC).", "r²SCAN single point, 67 runs: from 11 s (24 atoms, 192 k-points, light settings) to 2.0 min (24 atoms, 320 k-points, spin-polarised) on 16 vCPUs, summing to 63 min.", "r²SCAN relaxation, 8 runs (6 steps): from 23 s (24 atoms, 144 k-points) to 2.4 min (24 atoms, 144 k-points, spin-polarised) on 16 vCPUs, summing to 8.4 min.", "r²SCAN single point with band energies (48 atoms, 144 k-points, bands at 126 k-points, spin-polarised): 3.3 min on 16 vCPUs (AMD EPYC).", "Together these used 20 vCPU-hours."]}}